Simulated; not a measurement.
{"formula": "AgNi2F6", "space_group": "P4_2/mnm", "property": "magnetic ordering temperature, exchange couplings and magnons", "method": {"name": "r²SCAN+U (U = 2.4 eV on Ni) fit to collinear orders' energies, with a classical Monte Carlo", "program": "The DFT code and UppASD 6.0.2", "known_error": "On oxides and fluorides with a U it was mostly too low, and came within a quarter of the measured ordering temperature for 7 of 9 in our first test but only 1 of 11 in a second, where it gave 0.1 to 2 times the measured one, and it was far too high for a ferromagnetic iodide."}, "notes": ["The couplings are from the energies of collinear orders, with the relaxed crystal held. 23 runs were made, in cells of up to 36 atoms. The k-meshes have 36 to 72 points.", "The magnons are from linear spin-wave theory without anisotropy.", "The Curie–Weiss temperature is much rougher than an ordering temperature, and can have the wrong sign where couplings compete.", "A coupling's neighbours are the number of such pairs that an atom of its first site has, on average.", "With a U the couplings and magnons may still be too strong. Classical spins order too low, which can hide that in the temperature.", "The remaining notes are on the crystal's structure and ground state.", "r²SCAN+U can choose the wrong magnetic order, or give one to a crystal that really has none."], "caution": "The crystal's structure or ground state is in some doubt; see the notes after the results.", "structure": {"cell": {"a": 4.727, "c": 9.803}, "sites": [["Ag", "2a", 0, 0, 0], ["Ni", "4e", 0, 0, 0.3311], ["F", "4f", 0.3137, 0.3137, 0], ["F", "8j", 0.2942, 0.2942, 0.3168]], "relaxed_in": "r²SCAN+U (U = 2.4 eV on Ni)", "starting_structure": "a calculated one from the Alexandria database"}, "values": {"neel_temperature_K": 66, "mean_field_temperature_K": 112, "curie_weiss_temperature_K": -152, "model_keeps_the_order": true, "magnon_bandwidth_meV": 66, "fastest_magnon_speed_km_per_s": 10, "slowest_magnon_speed_km_per_s": 3.8, "mean_spins_with_what_they_induce_μB": {"Ag": 1.0, "Ni": 2.0}, "chief_couplings": [{"pair": "Ag–Ni", "distance_Å": 3.25, "neighbours": 2, "spins": "parallel", "J_meV": 2.89}, {"pair": "Ag–Ni", "distance_Å": 3.73, "neighbours": 4, "spins": "opposed", "J_meV": -5.64}, {"pair": "Ag–Ni", "distance_Å": 3.73, "neighbours": 4, "spins": "opposed", "J_meV": -2.04}, {"pair": "Ag–Ni", "distance_Å": 5.73, "neighbours": 8, "spins": "parallel", "J_meV": -0.35}, {"pair": "Ag–Ni", "distance_Å": 6.56, "neighbours": 2, "spins": "parallel", "J_meV": -0.26}, {"pair": "Ni–Ni", "distance_Å": 3.31, "neighbours": 1, "spins": "parallel", "J_meV": -6.07}, {"pair": "Ni–Ni", "distance_Å": 3.7, "neighbours": 4, "spins": "opposed", "J_meV": -5.35}, {"pair": "Ni–Ni", "distance_Å": 4.73, "neighbours": 4, "spins": "parallel", "J_meV": -0.12}, {"pair": "Ni–Ni", "distance_Å": 5.77, "neighbours": 4, "spins": "parallel", "J_meV": -0.08}, {"pair": "Ni–Ni", "distance_Å": 6.69, "neighbours": 2, "spins": "parallel", "J_meV": -0.5}, {"pair": "Ag–Ag", "distance_Å": 6.69, "neighbours": 2, "spins": "parallel", "J_meV": -3.43}]}, "ground_state": {"method": "r²SCAN+U", "program": "dft", "energy_above_hull_meV_per_atom": 43, "magnetic_order": "antiferromagnetic"}, "notes_on_the_results": {"notes": ["They are fitted to E = −Σ J e·e over pairs of unit vectors, so a positive J favours parallel spins. There are 16 couplings, out to 6.7 Å, which take in those of longer bonds. Of the couplings, 5 are too small to tell from none, and taken as none. The fit has no separate term for 2 bonds within that reach, the shortest at 6.69 Å, so their couplings are either missing or taken in by others. The fit misses the energies by 0.10 meV per spin, where those energies span 35 meV per spin. Divalent silver is like divalent copper, for which KCuF₃ came out over four times too warm, and it has hardly been tested here.", "All of one atom's couplings add up to: Ag +26.3, Ni +30.1 meV. In such a sum each counts as positive where it favours this order. In the model, parallel spins lie 35 meV per spin above this order, with the structure held.", "In the model this order is stable against every small turn, so no spiral, canting or other order lies lower.", "With the same couplings, quantum spins that all had one S would have mean-field and Curie–Weiss temperatures (S + 1)/S times as large as these classical ones. But the model's moments differ in size, and if the real spins do too, no such factor holds.", "The remaining notes are on the crystal's structure and ground state.", "The crystal has moments on Ag, which has no U, and in our tests on such compounds the gap in r²SCAN+U was typically a third of HSE06's."]}, "run_times": {"this_property": ["r²SCAN+U single point, 11 runs (spin-polarised): from 23 s (18 atoms, 72 k-points) to 62 s (36 atoms, 36 k-points) on 4 vCPUs (AMD EPYC), summing to 7.1 min.", "r²SCAN+U single point, 12 runs (36 atoms, spin-polarised): from 14 s (36 k-points) to 40 s (54 k-points) on 16 vCPUs (AMD EPYC), summing to 4.7 min.", "UppASD, classical Heisenberg Monte Carlo temperature scan with the model's ground state and spin waves (6 spins and 72 couplings per cell, supercells of some thousands of spins): 35 s on 16 vCPUs (AMD EPYC).", "Together these used 1.9 vCPU-hours."]}}